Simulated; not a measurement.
{"step": "H in the O vacancy + H on a nearby anion → the vacancy + H₂, in a cell of charge +2", "site": "a vacancy of O", "place": "0.6 Å into the amorphous SiO₂ from interface 1, monoclinic HfO₂(001) under amorphous SiO₂", "stack": "monoclinic HfO₂(001) on amorphous SiO₂", "series": ["the reactions of one O vacancy (at O266, a vacancy of O) in a stack of monoclinic HfO₂(001) on amorphous SiO₂, by the reagent", "the step H in the O vacancy + H on a nearby anion → the vacancy + H₂, in a cell of charge +2, at the O vacancy of amorphous SiO₂ in a stack of monoclinic HfO₂(001) on amorphous SiO₂, by its depth at interface 1, monoclinic HfO₂(001) under amorphous SiO₂"], "model": "The clean cell has 267 atoms and is 11.5 × 11.6 Å in the plane. It repeats 13 Å of monoclinic HfO₂ and 14 Å of amorphous SiO₂, with no vacuum. The periodic stack has 13 Å of monoclinic HfO₂(001), at its own lattice, and 14 Å of amorphous SiO₂, with two abrupt interfaces and no hydrogen. The glass was melted and quenched between the crystal's faces, with springs to keep the crystal whole, on the learned potential NEP89, and then annealed on the learned potential PET-MAD, while a restraint kept the layers from polarising along the normal. This one was chosen from 8 that r²SCAN relaxed, by their energies, gaps, built-in fields and odd coordinations. r²SCAN aged it by keeping whichever of 377 local disturbances lowered it, and relaxed its atoms and its period. It is one model of many possible local structures.", "method": "Plane-wave PAW DFT in our DFT code, with waves that fade out about a cutoff of 510 eV and end at 561, the one k-point (¼, ¼, ¼) and 0.01 eV of Gaussian smearing. A model of springs sketched routes for this step, with its possible partners and the sides from which they meet. A learned potential followed those, and proposed 4 routes. The meta-GGA r²SCAN took a single point at each one's top, and relaxed the ends of each, with all atoms free in a fixed lattice. It ran a climbing-image nudged elastic band of five inner images on 3 of them, and the one with about the lowest top is given, with a preference for the named bonds and for low ends. The screened hybrid HSE06 then relaxed that route's ends and band again. The values in the double range-separated hybrid HISS are single points on HSE06's structures. A charge's periodic images are removed by this study's own solution of Komsa and Pasquarello's model for layered dielectrics. A band edge is the bulk's in the same functional, lined up by the potential in its layer. Every functional's start, top and end were solved with a search for lower electronic states. This is one step at one site of one model, and another mechanism can be lower. The energies have no vibrations, tunnelling or temperature.", "known_errors": "Against 10 measured activation energies of H₂'s reaction with dangling bonds and of the H's loss, with zero-point terms, HSE06 was 0.35 eV off on average (16% of their size). That missed our marks, but beat predicting no change between like cases. The others' mean misses were: HISS 0.36 eV (17%), r²SCAN 0.39 eV (18%). At the Si and Ge of a channel, its barriers counted from H₂ in the gas were on average 0.33 eV too low (21%), and its energies to free an H atom 0.48 eV too high (18%). Some of the measured barriers count from H₂ dissolved in the oxide, which could move that first error by 0.1 eV (6%) either way. Those are all in Si, SiGe, SiC or SiO₂, and no other material's, passivant's or step's energy was checked. In 162 cases drawn at random, a wider search from another seed found a top over 0.1 eV lower in r²SCAN for 11, by up to 1.05 eV (65% of its barrier). In 124 cases, VASP's r²SCAN barrier on the same structures differed by 0.01 eV on average (0.9%).", "conventions": "The reaction energy is the end's less the start's. Each is this route's own local minimum, with the reactants or the products side by side, and their lowest form can lie well under it. Atoms keep their numbers in the clean stack, but for added ones and the site's own H, which follow those, and z runs across the layers. Each near atom is given in one periodic image, so a bond may cross the cell's edge. An IAO charge is an atom's charge in our DFT code's intrinsic atomic orbitals. This thin cell's gap is wider than the bulk's, so it can hold a carrier on atoms that it would leave in a thick layer.", "bonds_in_HSE06": {"broken": ["Si166–H268", "O265–H269"], "formed": ["H268–H269"]}, "barrier_eV": {"HSE06": 0.58, "HISS": 0.56, "r²SCAN": 0.58}, "reverse_barrier_eV": {"HSE06": 1.28, "HISS": 1.34, "r²SCAN": 1.34}, "reaction_energy_eV": {"HSE06": -0.71, "HISS": -0.78, "r²SCAN": -0.76}, "agreement_of_the_functionals": {"spread_of_the_barrier": "0.02 eV, or 3% of HSE06's barrier", "all_give_the_reaction_energy_one_sign": true}, "paths": {"HSE06": {"distance_along_it_angstrom": [0.0, 1.59, 3.07, 4.63, 6.26, 6.53, 7.48], "uncorrected_energy_eV": [0.0, 0.25, 0.56, -0.28, -0.72, -0.72, -0.73], "lengths_angstrom": {"Hf50–H268": [2.3, 2.14, 1.93, 2.16, 2.58, 2.52, 2.52], "Si166–H268": [1.58, 1.6, 2.12, 2.81, 3.01, 3.17, 3.55], "O265–H269": [0.98, 0.96, 0.97, 1.7, 3.14, 3.11, 3.21], "H268–H269": [3.17, 2.95, 1.98, 0.78, 0.75, 0.75, 0.75]}}, "r²SCAN": {"distance_along_it_angstrom": [0.0, 1.65, 2.95, 4.03, 5.03, 6.35, 7.22], "uncorrected_energy_eV": [0.0, 0.32, 0.57, 0.25, -0.63, -0.77, -0.79], "lengths_angstrom": {"Hf50–H268": [2.26, 2.13, 1.92, 1.94, 2.28, 2.49, 2.49], "Si166–H268": [1.59, 1.61, 2.15, 2.7, 2.98, 3.32, 3.49], "O265–H269": [0.98, 0.97, 0.97, 1.12, 2.12, 3.03, 3.15], "H268–H269": [3.18, 2.82, 1.95, 1.15, 0.76, 0.75, 0.75]}}}, "hydrogen's_vibrations_in_r²SCAN": {"moving_atoms_with_all_others_held": ["H268", "H269"], "harmonic_modes_per_cm": {"start": [764, 916, 943, 1096, 1642, 3408], "top": [356, 647, 969, 1030, 1509, 3566], "end": [194, 239, 331, 529, 675, 4288]}, "note": "The top's unstable mode needs atoms that are held here, so it isn't among these, and the top's zero-point term keeps a mode too many.", "zero_point_energy_to_add_eV": {"barrier": {"H": -0.043, "D": -0.03}, "reverse_barrier": {"H": 0.113, "D": 0.08}, "reaction_energy": {"H": -0.156, "D": -0.11}}}, "rates": {"about": "Estimates as (kT/h) exp(−barrier/kT), with any zero-point term above, and with no entropy or tunnelling. They are for atoms that already lie as at that end, so the supply of a reactant isn't in them. A barrier under 0.15 eV has none, nor has a path with no top between its ends, or an end that is held or that lies over a dip. The isotope ratio is from the harmonic partition functions of the modes above. An error of 0.1 eV is a factor of 18 at 125 °C, and of 6 at 400 °C.", "forward at 125 °C": {"log10_per_second": {"HSE06": 6.1, "HISS": 6.4, "r²SCAN": 6.1}, "spread_in_decades": 0.3, "rate_over_that_with_D_for_every_moving_H": 1.2}, "forward at 400 °C": {"log10_per_second": {"HSE06": 9.1, "HISS": 9.3, "r²SCAN": 9.1}, "spread_in_decades": 0.2, "rate_over_that_with_D_for_every_moving_H": 1.1}, "reverse at 125 °C": {"log10_per_second": {"HSE06": -4.7, "HISS": -5.5, "r²SCAN": -5.5}, "spread_in_decades": 0.8, "rate_over_that_with_D_for_every_moving_H": 0.6}, "reverse at 400 °C": {"log10_per_second": {"HSE06": 2.7, "HISS": 2.3, "r²SCAN": 2.3}, "spread_in_decades": 0.4, "rate_over_that_with_D_for_every_moving_H": 0.9}}, "electrons_in_HSE06": {"gap of monoclinic HfO₂, eV": 5.68, "start": {"iao_charges": {"H268": -0.28, "H269": 0.42, "Si166": 1.58, "Hf50": 1.64, "O265": -0.77}, "localised orbitals over the valence edge of monoclinic HfO₂": [{"eV": 5.39, "spin": "both", "filling": 0.0, "largest_shares": {"Hf50": 0.26, "Hf43": 0.12, "Hf41": 0.07, "O111": 0.04}}]}, "top": {"iao_charges": {"H268": -0.35, "H269": 0.43, "Si166": 1.72, "Hf50": 1.54, "O265": -0.78}, "localised orbitals over the valence edge of monoclinic HfO₂": [{"eV": 0.13, "spin": "both", "filling": 1.0, "largest_shares": {"H268": 0.53, "O255": 0.09}}]}, "end": {"iao_charges": {"H268": 0.04, "H269": 0.01, "Si166": 1.75, "Hf50": 1.6, "O265": -0.85}}}, "ends_in_HSE06": {"start": [{"atom": "H268", "bonds_angstrom": {"Si166": 1.58, "Hf50": 2.3}, "bond_angles_degrees": [149.3]}, {"atom": "H269", "bonds_angstrom": {"O265": 0.976}}, {"atom": "Si166", "bonds_angstrom": {"H268": 1.58, "O260": 1.654, "O138": 1.708, "O265": 1.724, "O245": 1.767}}, {"atom": "Hf50", "bonds_angstrom": {"O130": 2.024, "O111": 2.053, "O135": 2.132, "O104": 2.207, "O133": 2.217, "O255": 2.259, "H268": 2.3}}, {"atom": "O265", "bonds_angstrom": {"H269": 0.976, "Si166": 1.724, "Hf41": 2.198, "Hf47": 2.603}, "bond_angles_degrees": [85.7, 99.3, 99.7, 111.0, 117.8, 137.6]}], "end": [{"atom": "H268", "bonds_angstrom": {"H269": 0.752}}, {"atom": "H269", "bonds_angstrom": {"H268": 0.752}}, {"atom": "Si166", "bonds_angstrom": {"O265": 1.613, "O260": 1.623, "O245": 1.632, "O138": 1.65}, "bond_angles_degrees": [94.8, 99.3, 102.0, 108.6, 119.1, 128.9]}, {"atom": "Hf50", "bonds_angstrom": {"O130": 1.993, "O111": 2.038, "O135": 2.127, "O104": 2.129, "O133": 2.196, "O255": 2.242}}, {"atom": "O265", "bonds_angstrom": {"Si166": 1.613, "Hf41": 2.057, "Hf47": 2.381}, "bond_angles_degrees": [86.1, 104.1, 158.8]}]}, "near_atoms_in_HSE06_angstrom": {"start": {"H269": [-2.03, 0.84, -0.19], "O265": [-1.27, 1.23, -0.66], "H268": [1.09, 1.41, -0.26], "Si166": [-0.18, 2.2, 0.25], "O227": [-0.79, -2.0, -1.18], "O260": [0.17, 1.64, 1.76], "Hf41": [-1.19, -0.1, -2.41], "O130": [0.81, 0.27, -2.54], "Si152": [-2.17, -1.98, -0.3], "O145": [-2.8, -0.58, -0.87], "O237": [-2.18, -2.01, 1.31], "O138": [-0.02, 3.33, -1.02], "Hf50": [2.61, 0.97, -1.93], "O245": [-1.59, 3.15, 0.73], "O149": [1.77, -3.04, -0.79], "O135": [3.53, -0.75, -1.07], "Si160": [0.14, 2.13, 3.33], "O105": [-1.47, 1.76, -3.45], "O255": [2.44, 3.12, -1.28], "Hf47": [-1.95, 3.45, -1.85], "O133": [4.23, 1.65, -0.58], "O256": [-0.99, 3.28, 3.33], "Si155": [-1.82, 3.97, 2.12], "O104": [3.03, -0.43, -3.59], "Si157": [3.74, 3.18, -0.3], "O142": [4.89, -0.27, 1.17], "Si171": [5.0, -0.57, -0.36], "O129": [-3.72, 2.48, -2.39], "O111": [3.87, 1.92, -3.24], "Hf43": [5.75, 2.25, -2.29]}, "top, those over 0.1 Å from the start": {"H269": [0.0, 0.0, 0.0], "O265": [-0.69, 0.61, -0.29], "H268": [1.57, 1.17, -0.27], "Si166": [-0.25, 2.11, 0.29], "O260": [0.42, 1.81, 1.73], "O138": [-0.09, 3.08, -1.05], "O245": [-1.74, 2.86, 0.68], "O256": [-1.08, 3.17, 3.25], "Si155": [-1.9, 3.83, 2.02]}, "end, those over 0.1 Å from the start": {"H269": [1.65, 0.59, 0.39], "O265": [-1.19, 1.43, -0.83], "H268": [1.87, -0.1, 0.17], "Si166": [-0.62, 2.43, 0.29], "O260": [0.17, 1.81, 1.57], "Hf41": [-1.19, -0.02, -2.29], "O138": [-0.1, 3.57, -0.79], "Hf50": [2.69, 0.87, -2.0], "O245": [-1.98, 3.16, 0.82], "O135": [3.62, -0.83, -1.11], "Si160": [0.11, 2.16, 3.22], "O255": [2.34, 2.95, -1.23], "Hf47": [-1.94, 3.39, -1.96], "Si155": [-1.99, 4.04, 2.2]}}, "other_routes_in_r²SCAN": ["Its top lies 0.14 eV over the given one's.", "Its top lies 0.39 eV over the given one's."], "run_times": ["r²SCAN relaxation in our DFT code (267 atoms): 128 s on 16 vCPUs (AMD EPYC).", "r²SCAN single point with a search for lower states in our DFT code, 4 runs (267 to 268 atoms): 174 to 748 s each on 32 vCPUs (AMD EPYC, Intel Xeon).", "sketches of the reaction's routes from a model of springs: 5 s on 2 vCPUs (AMD EPYC).", "searches for saddles and their ends with a learned potential, and not DFT (268 atoms): 112 s on one shared H100.", "r²SCAN single point in our DFT code, 4 runs (268 atoms): 61 to 319 s each on 16 vCPUs (AMD EPYC 9R45, Intel Xeon).", "r²SCAN relaxation of a reaction's end in our DFT code, 8 runs (268 atoms): 202 to 688 s each on 16 vCPUs (AMD EPYC, AMD EPYC 9755, Intel Xeon).", "r²SCAN elastic band in our DFT code, 3 runs (268 atoms): 1,351 to 1,702 s each on 32 vCPUs (AMD EPYC, Intel Xeon).", "HSE06 relaxation in our DFT code (267 atoms): 445 s on 32 vCPUs (AMD EPYC).", "HSE06 single point with a search for lower states in our DFT code (267 atoms): 61 s on one H200.", "HSE06 relaxation of a reaction's end in our DFT code (268 atoms): 24 s on one H100.", "HSE06 relaxation of a reaction's end in our DFT code (268 atoms): 498 s on 32 vCPUs (AMD EPYC).", "HSE06 elastic band in our DFT code (268 atoms): 186 s on one H100.", "HSE06 single point with a search for lower states in our DFT code, 3 runs (268 atoms): 1,944 to 3,674 s each on 32 vCPUs (AMD EPYC, Intel Xeon).", "HISS single point with a search for lower states in our DFT code, 3 runs (268 atoms): 1,418 to 2,134 s each on 32 vCPUs (AMD EPYC, Intel Xeon).", "HISS single point with a search for lower states in our DFT code (267 atoms): 89 s on one H200.", "r²SCAN displacements of hydrogen in our DFT code, 3 runs (268 atoms): 603 to 1,272 s each on 16 vCPUs (AMD EPYC, Intel Xeon, Intel Xeon 6975P-C)."]}